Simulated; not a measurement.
{"property": "core-level binding energies and their shifts (XPS)", "surface": "bare GaN(10-10)", "species": "The face's own top atoms, with nothing added.", "structure_from": "r²SCAN+rVV10 in our DFT code relaxed it.", "series": ["Core levels of the bare nonpolar faces of hexagonal semiconductors, changing the compound", "Core levels of GaN(10-10), changing how the surface is ended"], "slab": "The slab was cut from the bulk crystal, with 4 bilayers and a bare, relaxed back. The lowest 2 are held. Here its cell has 48 Ga and 48 N in all, on 0.99 nm².", "definition": "A binding energy is the energy that takes one electron out of that atom's core shell, with the other electrons relaxed and the nuclei held, as in the main line of an X-ray photoelectron spectrum (XPS). It counts from the clean face's vacuum level, with the substrate's own lines held where they are on the clean face, as spectra are aligned in practice. A measured spectrum counts from the sample's Fermi level, and so lies several eV lower, so it's the distances between the lines here, the substrate's included, that compare with one. A shift is this line less the other, so that a positive one is a higher binding energy. Its initial-state part is the change in the depth of the shell's Kohn–Sham level without a hole, and its final-state part is the rest, which is negative where the hole is better screened. Satellites, multiplets and vibrations are left out.", "method": "Plane-wave PAW DFT in VASP 6.6.1, in r²SCAN, HSE06 and PBEsol, all on that one structure, with a cutoff of 450 eV, real-space projectors, Gaussian smearing of 0.05 eV, the Γ point, and the Coulomb kernel cut off across the vacuum. The PAW files are Ga_d and N_GW. Each energy is the difference of two self-consistent total energies, with and without the hole (ΔSCF). The hole is spherical and has no spin, and the rest of the core is frozen. The runs have no spin. The electron leaves the slab. Our own classical correction turns the thin slab, with a hole in every cell, into a thick solid with one hole. It treats the hole as a charge in a layered dielectric (after Komsa and Pasquarello, Phys. Rev. Lett. 110, 095505, 2013), whose permittivity is the slab's own answer to a field in r²SCAN. With a hole the bands' fillings are held, with few or no empty bands, so VASP's warnings of too few bands and of their order are expected. The energy is minimised until a step gains under 3 meV, or for at most 16 steps (twice, if those still gain over 30), in PBEsol from the ground state's orbitals, and then in each other functional from the last one's. That aims at the state which grows out of the ground state, though where the hole pulls an empty level down, electrons can drift into it. Charges are Bader's, from critic2, and count the hole's own. They're only a rough guide to a shift, since a hole makes its atom's basin swell, and the border between two atoms of one element moves easily. A bond here is a distance within about 0.4 Å of the sum of two covalent radii.", "scale": "The calculation gives only differences, so each functional is made to match one measured line of each element, which no shift depends on: N 1s at 405.52 eV in NH3 gas (as given by Jana and Herbert, 2023); Ga 2p3/2 at 1116.4 eV from the Fermi level in gallium (as given by the X-Ray Data Booklet), with HSE06 made to match r²SCAN on GaMe3 gas instead. ", "known_errors": "Our lab check was on OH, water and small molecules on oxides, half of them on TiO₂. r²SCAN missed 14 measured shifts between two lines of one element in one sample by 0.30 eV on average, or 11% of their mean size (HSE06 by 0.31 eV and PBEsol by 0.29 eV), and by 1.1 at most, and had the right sign in 14 of the 14 of 0.2 eV or more. It missed 4 distances between lines of unlike elements by 0.34 eV on average, or 0.16% (HSE06 by 0.26 eV and PBEsol by 0.53 eV), and by 0.5 at most. That met our own marks. It had no case like this one, with such a species on this sort of substrate, so these values' errors may be larger. The scale of Ga is set in a metallic crystal, and carries over to other materials less well. On such scales r²SCAN's binding energies of gases were off from measurements by -0.1 to +0.1 eV for Sn, -1.2 to -0.3 eV for Ti, -1.1 to -0.3 eV for Cr, +0.3 to +0.4 eV for Fe and +0.2 to +0.9 eV for Co (at most 0.3%), and no other element was tested. A distance between such a line and another element's has that error too, and shifts between like compounds should be surer. On the molecules by which we chose the PAW files, r²SCAN's shifts differed on average from those of all-electron PySCF, whose whole core relaxes, by 0.04 eV for N (1%; 8 molecules; 0.02 eV in the final-state part alone) and 0.04 eV for Ga (2%; 4 molecules; 0.29 eV in the final-state part alone). In tests on a few insulators and semiconductors, a line moved by 0.03 eV on average and 0.16 at most with the holes twice as far apart, at the same coverage (21 holes, in PBEsol); by 0.03 eV on average and 0.10 at most with a thicker slab (9 holes, in PBEsol); by 0.01 eV on average and 0.08 at most with a finer k-mesh (15 holes, in PBEsol); by 0.03 eV on average and 0.13 at most with a cutoff of 600 eV and exact projectors (9 holes, in r²SCAN). Between our thin slabs of one compound, the distance of the substrate's own lines from each other varies by up to about 0.4 eV (0.7 in SrTiO₃). A line also depends on its structure: bonds 0.02 Å shorter moved one molecule's Hf 4f by 0.22 eV.", "substrate": {"about": "Its own lines are of a hole on one atom near the clean slab's middle, which is only 5 Å under its outermost atoms, moved by their initial-state shifts to the mean of that element's atoms there.", "binding_energy_eV": {"Ga 2p3/2": {"r²SCAN": 1121.56, "HSE06": 1121.52, "PBEsol": 1121.49}, "N 1s": {"r²SCAN": 401.79, "HSE06": 401.79, "PBEsol": 402.08}}, "electronic_permittivity_in_the_slab's_middle_in_r²SCAN": 6.0}, "lines": [{"line": "N 1s", "atom": "N1", "which_is": "N bonded to 3 Ga", "atoms_like_it_with_itself": 6, "bond_lengths_ang": {"Ga": [1.81, 1.88, 1.88]}, "height_over_the_clean_face's_outermost_heavy_atom_ang": 0.0, "binding_energy_eV": {"r²SCAN": 400.98, "HSE06": 400.96, "PBEsol": 401.29}, "shifts": [{"from": "the substrate's own line", "eV": {"r²SCAN": -0.81, "HSE06": -0.83, "PBEsol": -0.79}, "initial-state_part_in_r²SCAN_eV": -0.92, "final-state_part_in_r²SCAN_eV": 0.11}], "in_r²SCAN": {"bader_charge_without_and_with_the_hole_e": [-1.53, -1.28], "correction_for_the_hole's_images_already_included_eV": 2.96}}, {"line": "Ga 2p3/2", "atom": "Ga2", "which_is": "Ga bonded to 3 N", "atoms_like_it_with_itself": 6, "bond_lengths_ang": {"N": [1.81, 1.9, 1.9]}, "height_over_the_clean_face's_outermost_heavy_atom_ang": -0.3, "binding_energy_eV": {"r²SCAN": 1122.21, "HSE06": 1122.27, "PBEsol": 1122.11}, "shifts": [{"from": "the substrate's own line", "eV": {"r²SCAN": 0.65, "HSE06": 0.76, "PBEsol": 0.62}, "initial-state_part_in_r²SCAN_eV": 0.68, "final-state_part_in_r²SCAN_eV": -0.03}], "in_r²SCAN": {"bader_charge_without_and_with_the_hole_e": [1.5, 1.75], "correction_for_the_hole's_images_already_included_eV": 2.9}}, {"line": "Ga 2p3/2", "atom": "Ga3", "which_is": "Ga bonded to 4 N", "atoms_like_it_with_itself": 6, "bond_lengths_ang": {"N": [1.88, 1.88, 1.94, 2.03]}, "height_over_the_clean_face's_outermost_heavy_atom_ang": -0.8, "binding_energy_eV": {"r²SCAN": 1121.22, "HSE06": 1121.18, "PBEsol": 1121.18}, "shifts": [{"from": "the substrate's own line", "eV": {"r²SCAN": -0.35, "HSE06": -0.34, "PBEsol": -0.31}, "initial-state_part_in_r²SCAN_eV": -0.47, "final-state_part_in_r²SCAN_eV": 0.12}], "in_r²SCAN": {"bader_charge_without_and_with_the_hole_e": [1.63, 1.96], "correction_for_the_hole's_images_already_included_eV": 2.91}}, {"line": "N 1s", "atom": "N4", "which_is": "N bonded to 4 Ga", "atoms_like_it_with_itself": 6, "bond_lengths_ang": {"Ga": [1.9, 1.9, 1.95, 2.01]}, "height_over_the_clean_face's_outermost_heavy_atom_ang": -0.9, "binding_energy_eV": {"r²SCAN": 402.21, "HSE06": 402.25, "PBEsol": 402.48}, "shifts": [{"from": "the substrate's own line", "eV": {"r²SCAN": 0.42, "HSE06": 0.46, "PBEsol": 0.4}, "initial-state_part_in_r²SCAN_eV": 0.37, "final-state_part_in_r²SCAN_eV": 0.05}], "in_r²SCAN": {"bader_charge_without_and_with_the_hole_e": [-1.58, -1.33], "correction_for_the_hole's_images_already_included_eV": 2.89}}], "agreement_of_the_functionals": {"shifts_whose_sign_they_agree_on": 4, "shifts_whose_sign_they_disagree_on": 0, "their_mean_span": "0.07 eV, or 12% of the shifts' mean size"}, "structure": {"about": "In Å, with z along the outward normal. The atoms with lines are numbered, and the slab's nearest atoms follow.", "cell_ang": [[10.845, 0.0, 0.0], [-4.937, 9.095, 0.0], [0.0, 0.0, 20.0]], "atoms": ["N1 0.00 0.00 0.00", "Ga2 3.32 -6.12 -0.26", "Ga3 0.78 -4.76 -0.80", "N4 2.64 -1.54 -0.89", "Ga 0.85 -1.57 -0.26", "N 2.47 -4.55 0.00", "Ga 1.10 1.30 -0.80", "Ga -1.69 -0.21 -0.80", "N -0.32 -6.06 0.00", "N 5.11 -6.08 -0.89", "N 2.32 -7.60 -0.89", "Ga 3.65 -0.06 -0.26", "N -0.15 -3.05 -0.89", "Ga 3.57 -3.24 -0.80", "Ga 2.32 -0.94 -2.78", "N 1.07 -5.30 -2.73", "Ga 0.53 -7.64 -0.26", "Ga 4.79 -5.48 -2.78", "Ga 1.99 -7.00 -2.78", "N 5.26 -3.03 0.00", "N 3.86 -3.78 -2.73", "N 1.39 0.76 -2.73", "N -1.40 -0.75 -2.73", "Ga -2.02 -6.27 -0.80", "N 5.43 -0.02 -0.89", "Ga 6.12 -4.60 -0.26", "N 2.79 1.52 0.00", "N -2.79 -1.52 0.00"]}, "run_times": ["the ground state of a slab in VASP, in PBEsol and then r²SCAN and then HSE06, with its answer to a field (96 atoms): 1,692 s on 16 vCPUs (AMD EPYC).", "a core hole of a slab in VASP, in PBEsol and then r²SCAN and then HSE06, 6 runs (96 atoms): 1,150 to 1,547 s each on 16 vCPUs (AMD EPYC, Intel Xeon)."]}